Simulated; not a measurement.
{"formula": "Na3Sc2(BO3)3", "space_group": "R-3c", "property": "orbital make-up of the electronic states", "method": {"name": "r²SCAN, with Löwdin's projections of the states", "program": "our DFT code", "known_error": "In our tests on 61 crystals, our DFT code and VASP agreed within 0.05 eV on a centre and 1 point on a share nine times in ten, but another choice of orbitals often changes a share by 10 to 60% of itself, and typically moves a centre by 0.1 eV, or by 0.3 for an early metal's d and 0.7 for a metal's p."}, "notes": ["Our DFT code projects the states on free atoms' orbitals, made orthogonal by Löwdin's method, and our own script averages over energy, so counts and shares are approximate.", "A shell's centre is the mean energy of the middle 80% of its filled states, over all its element's atoms, and its marks are the means around their 10% and 90% points. Its count includes its share of the bonds, so a formally empty shell has one too.", "What a shell has below the lowest energy that is counted, as in the 2s bands of N, O and F, is left out, so its count can be short.", "Energies are from the valence-band top, and states are counted down to −12 eV. A shell may have gaps between its marks, so its centre is a mean and needn't be a level. Weight in a distant band can pull a mark far out, and the centre too.", "The shares of the highest filled and the lowest empty state are means over any states that are degenerate with them. Those within 0.3 eV can differ, since a flatter band nearby can outweigh that state.", "The d shell of Sc is wide enough to take in part of the neighbours' states, so its weight in the filled states can be too high.", "The remaining notes are on the crystal's structure and ground state.", "The gap in r²SCAN is typically 20 to 30% too narrow, by our tests."], "caution": "Some of these results are doubtful; see the notes after them.", "values": {"filled_shells": {"Sc 3d": {"electrons_per_atom": 1.2, "centre_eV": -3.37, "lower_mark_eV": -5.9, "upper_mark_eV": -1.2}, "B 2p": {"electrons_per_atom": 1.1, "centre_eV": -4.39, "lower_mark_eV": -5.2, "upper_mark_eV": -3.3}, "O 2p": {"electrons_per_atom": 5.0, "centre_eV": -2.75, "lower_mark_eV": -5.6, "upper_mark_eV": -0.7}}, "shares_within_0.3_eV_of_the_valence_band_top_percent": {"O 2p": 98, "Sc 3d": 1, "the rest": 1}, "shares_within_0.3_eV_of_the_conduction_band_bottom_percent": {"Sc 3d": 4, "O 2p": 2, "B 2p": 1, "the rest": 93}, "shares_of_the_highest_filled_state_percent": {"O 2p": 99, "the rest": 1}, "shares_of_the_lowest_empty_state_percent": {"Sc 3d": 3, "B 2p": 1, "O 2p": 1, "the rest": 96}}, "structure": {"cell": {"a": 8.579, "c": 20.017}, "sites": [["Na", "18e", 0.3326, 0, 0.25], ["Sc", "12c", 0, 0, 0.1726], ["B", "18e", 0.6597, 0, 0.25], ["O", "18e", 0.8207, 0, 0.25], ["O", "36f", 0.0303, 0.2204, 0.1251]], "relaxed_in": "r²SCAN", "starting_structure": "a measured one from the Crystallography Open Database"}, "ground_state": {"method": "r²SCAN", "program": "our DFT code", "energy_above_hull_meV_per_atom": 4, "magnetic_order": "none"}, "notes_on_the_results": {"notes": ["The rest of the states lies in shells that aren't named, such as most elements' outer s, or in no orbital, as between the atoms. At the conduction-band bottom it is so large that the named shells are a poor description. Most metals' empty p shells aren't projected on, so their neighbours' counts and shares take in part of that weight."]}, "run_times": {"this_property": ["Our DFT code, r²SCAN single point with density of states (34 atoms, 4×4×4 k-mesh, 8×8×8 k-mesh for the density of states): 35 s on 16 vCPUs (AMD EPYC)."]}}